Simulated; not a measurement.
{"formula": "CsInTe2", "space_group": "C2/c", "property": "relaxed structure and ground state", "method": {"name": "BLYP", "program": "dft", "in_general": "The crystal is relaxed with density functional theory in a plane-wave PAW code, using BLYP, a GGA functional, with spin. DFT starts from a learned potential's guess (PET-MAD or PET-OMat) where that lies near the starting structure, and from the starting structure too where the guess goes far. A few collinear magnetic orders are tried wherever a moment survives, and the relaxation keeps the starting symmetry unless such an order lowers it. All this is at 0 K, for perfectly ordered crystals, without zero-point energy, spin–orbit coupling, a Hubbard U or long-range dispersion forces.", "caveats": ["Spin–orbit coupling, which is left out, may narrow this gap. In our tests on 257 tellurides, pooled over methods from PBE and r²SCAN to hybrids and G₀W₀, it took 0.2 eV off the gap in the median, and up to 0.6."]}, "structure": {"cell": {"a": 13.12, "b": 13.121, "c": 18.828, "beta": 100.06}, "sites": [["Cs", "8f", 0.0346, 0.185, 0.3946], ["Cs", "8f", 0.2129, 0.441, 0.1138], ["In", "8f", 0.1027, 0.1895, 0.6651], ["In", "8f", 0.1445, 0.4365, 0.8351], ["Te", "4e", 0, 0.4275, 0.25], ["Te", "4e", 0, 0.9457, 0.25], ["Te", "8f", 0.0418, 0.316, 0.9302], ["Te", "8f", 0.2054, 0.0627, 0.5723], ["Te", "8f", 0.2405, 0.1881, 0.2487]], "relaxed_in": "BLYP", "starting_structure": "a measured one from the Crystallography Open Database", "before_relaxation": {"space_group": "C2/c", "cell": {"a": 12.355, "b": 12.362, "c": 18.105, "beta": 99.89}, "sites": [["Cs", "8f", 0.0361, 0.1874, 0.3966], ["Cs", "8f", 0.2154, 0.4372, 0.1108], ["In", "8f", 0.1031, 0.1877, 0.6654], ["In", "8f", 0.1458, 0.4369, 0.8336], ["Te", "4e", 0, 0.4222, 0.25], ["Te", "4e", 0, 0.9527, 0.25], ["Te", "8f", 0.0461, 0.3127, 0.9304], ["Te", "8f", 0.2049, 0.0614, 0.5698], ["Te", "8f", 0.235, 0.1878, 0.2507]]}}, "values": {"volume_Å3_per_atom": 49.87, "density_g_per_cm3": 4.19, "formation_energy_eV_per_atom": -0.832, "band_gap_eV": 1.08, "least_direct_gap_eV": 1.08, "magnetic_order": "none"}, "measured": ["Measured at an unlisted temperature: a = 12.355 Å, b = 12.362 Å, c = 18.105 Å and β = 99.89° (Lin et al., Inorganic Chemistry, 2013; COD 4336326). The relaxed volume is 17.1% larger. In the measured cell, the relaxed fractional coordinates put every atom within 0.09 Å of its measured place."], "notes_on_the_results": {"notes": ["Relaxed CsInTe₂: space group C2/c, 32 atoms in the primitive cell, 49.87 Å³ per atom, 4.19 g/cm³", "Neighbours: Cs1 has 8 Te at 4.00 to 4.72 Å and 2 Cs at 4.63 and 4.66 Å. Cs2 has 8 Te at 4.11 to 4.83 Å, 2 Cs at 4.63 and 4.66 Å and 2 In at 4.70 and 4.75 Å. In1 and In2 have 4 Te at 2.88 to 2.91 Å [InTe₄ tetrahedron, angles 106 to 114°]. Te1, Te2 and Te5 have 2 In at 2.88 Å (103 to 104° apart) and 4 Cs at 4.11 to 4.18 Å. Te3 and Te4 have 2 In at 2.89 to 2.91 Å (105 to 108° apart) and 4 Cs at 4.00 to 4.83 Å.", "Formation energy: −0.832 eV per atom, from bcc Cs (space group Im-3m), tetragonal In (space group I4/mmm) and trigonal Te (space group P3_121).", "Magnetism: no moments survive from a start with parallel spins.", "Band gap (BLYP): 1.08 eV, direct, at Γ. Spin–orbit coupling, which is left out, may narrow this gap. In our tests on 257 tellurides, pooled over methods from PBE and r²SCAN to hybrids and G₀W₀, it took 0.2 eV off the gap in the median, and up to 0.6."]}, "run_times": {"this_calculation": ["The learned potential PET-MAD, first guess at the structure, which DFT may not use (32 atoms): 13 s on 4 vCPUs (AMD EPYC).", "BLYP single point (32 atoms, 9 k-points, spin-polarised): 18 s on 16 vCPUs (Intel Xeon).", "BLYP relaxation, 2 runs (32 atoms): 50 s (24 k-points, 2 steps) and 58 s (9 k-points, 11 steps) on 16 vCPUs (Intel Xeon).", "BLYP single point with band energies, 3 runs (32 atoms, 9 k-points): from 17 s (bands at 6 k-points) to 58 s (bands at 46 k-points) on 16 vCPUs, summing to 93 s.", "Together these used 59 vCPU-minutes."]}}